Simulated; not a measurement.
{"formula": "LaNiO2", "space_group": "P4/mmm", "property": "pair of antisites", "of": {"defect": "La and Ni on each other's sites", "ends_as": "another defect, in which an exchanged atom lies far from the site that it was given", "charge": 0}, "method": {"name": "r²SCAN+U (U = 2.4 eV on Ni) supercell, relaxed in a fixed cell", "program": "dft", "known_error": "It wasn't checked against measurement; in our tests larger cells changed it by up to 0.52 eV, and may change it by more where the two atoms aren't neighbours or leave their sites."}, "notes": ["Two nearby atoms of unlike elements, from among La and Ni, were exchanged in an antiferromagnetic supercell of 64 atoms that repeats every 10.4 Å, and all atoms were relaxed in the fixed cell.", "The remaining notes are on the crystal's structure and ground state.", "r²SCAN+U can choose the wrong magnetic order, or give one to a crystal that really has none."], "caution": "Some of these results are doubtful; see the notes after them.", "values": {"energy_to_exchange_two_nearby_atoms_eV": 2.83}, "structure": {"cell": {"a": 3.984, "c": 3.339}, "sites": [["La", "1a", 0, 0, 0], ["Ni", "1d", 0.5, 0.5, 0.5], ["O", "2e", 0, 0.5, 0.5]], "relaxed_in": "r²SCAN+U (U = 2.4 eV on Ni)", "starting_structure": "a calculated one from the Materials Project"}, "ground_state": {"method": "r²SCAN+U", "program": "dft", "energy_above_hull_meV_per_atom": 230, "magnetic_order": "antiferromagnetic"}, "notes_on_the_results": {"notes": ["The pair is La–Ni (3.27 Å), whose exchange takes 2.83 eV.", "The exchanged Ni ends 1.2 Å and the exchanged La ends 1.2 Å from the site that it was given, so the energy is that of what the swap turns into, and not of a plain pair of antisites. The distances that shorten by 0.4 Å or more, to under 3.6 Å, are 1 La–Ni from 3.34 to 2.73 Å, 2 La–Ni from 3.98 to 3.23 Å, 2 Ni–Ni from 3.27 to 2.47 Å, 2 La–O from 3.89 to 2.71 Å, 4 Ni–O from 2.60 to 2.14 Å and 2 Ni–O from 3.89 to 3.49 Å. In all, 1 Ni and 1 La move by 1.2 Å.", "The exchanged atoms' moments: Ni −1.0 μB, against −1.1 on its own site. Each is counted in a sphere whose size follows the atom's shortest bond, so part of a change can come from that. It has a net moment of 0.33 μB.", "With a U, electrons can settle in several states. Those beside the swap weren't fully searched, and no start moved an electron between atoms, so a lower state may have been missed.", "One La lies 5.7 Å away, about as far as the supercell reaches, yet its bond to one O, which is 5.4 Å from the defect, goes from 2.60 to 2.73 Å. So the distortion may be that of the defect and its copies together, and a lone one's may differ. A learned potential (PET-OMat) gave DFT its first guess. It finds the crystal itself ready to distort, which may be its own error, so it didn't look for other minima, and one may be lower.", "The remaining notes are on the crystal's structure and ground state.", "The lowest calculated mixture of competing phases rests on the fitted energy of Ni, with which that metal's compounds are usually off by 0.1 eV for each of its atoms, and seldom by over 0.3. Alloys and other metal-rich compounds of Ni are left out in r²SCAN+U, and one of them might lower the mixture.", "The crystal comes out as a metal with its U, which suits insulators: a U favours moments, and an order of charges or orbitals that would open a gap can be missed."]}, "run_times": {"this_property": ["The learned potential PET-OMat, relaxations of a supercell with an antisite pair (64 atoms, 1 defect position): 60 s on 16 vCPUs (AMD EPYC).", "r²SCAN+U relaxation in a fixed cell, 2 runs (64 atoms, 16 k-points, spin-polarised, 5 steps): 1.8 to 2.4 min each on 16 vCPUs (AMD EPYC).", "r²SCAN+U single point, 3 runs (spin-polarised): from 16 s (8 atoms, 1,536 k-points) to 12 min (64 atoms, 192 k-points) on 16 vCPUs (AMD EPYC), summing to 14 min.", "r²SCAN+U single point (8 atoms, 128 k-points, spin-polarised): 10 s on 4 vCPUs (AMD EPYC).", "Together these used 5.2 vCPU-hours.", "Its runs, timed or not, include those on the perfect crystal."]}}